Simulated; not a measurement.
{"formula": "CaPdCu2Ga4", "space_group": "R-3m", "property": "optical response and colour of a metal", "method": {"name": "r²SCAN", "program": "dft", "known_error": "In our tests on 21 metals, its reflectance near 633 nm missed the measured one by 4 percentage points in the median, but by 19 to 28 in copper, TiN and AuAl₂, and in an earlier test by 38 in VN."}, "notes": ["The spectrum is that of independent particles, without local fields or spin–orbit coupling. The free electrons' damping isn't calculated, but taken as 0.1 eV. The transitions between bands are smeared by 0.1 eV, and their lifetimes, which would smooth peaks and dips, are left out.", "A reflectance is a flat surface's at normal incidence, and the colour is that of its mirror reflection in daylight. They and ε are means over polarisations. The film is free-standing and has that mean ε, and the sunlight is AM1.5G. The sphere is far smaller than the wavelength, and a value for a range is a mean over photon energy. The dip is the lowest clear local minimum from 390 to 750 nm, and its place is only rough.", "r²SCAN puts the filled d bands of Cu too high, so any transitions from them begin too low, in a true metal by some tenths of an eV.", "The lowest plasmon is taken as the first energy at which ε₁ rises through zero with an ε₂ under 2, or under 5 if that zero is sharp. The strongest peak of energy loss can lie far higher. Over 8 eV ε₁ often grazes zero, so the plasmon can be many eV wide, and another zero could have counted. Its energy hasn't been tested against measurement."], "structure": {"cell": {"a": 4.143, "c": 27.628}, "sites": [["Ca", "3a", 0, 0, 0], ["Pd", "3b", 0, 0, 0.5], ["Cu", "6c", 0, 0, 0.2322], ["Ga", "6c", 0, 0, 0.126], ["Ga", "6c", 0, 0, 0.4039]], "relaxed_in": "r²SCAN", "starting_structure": "a calculated one from the Alexandria database"}, "values": {"unscreened_plasma_energy_of_free_electrons_eV": 5.75, "least_unscreened_plasma_energy_over_polarisations_eV": 1.51, "polarisation_of_plasmon_and_onset": "across c", "lowest_plasmon_eV": 13.54, "interband_onset_eV": null, "reflectance_percent": {"450 nm": 46, "550 nm": 54, "633 nm": 64, "650 nm": 65}, "permittivity_at_633_nm": {"ε1": -3.3, "ε2": 12}, "dip_in_reflectance": {"wavelength_nm": 430, "reflectance_percent": 43}, "interband_ε2": {"0.5 eV": 48, "0.75 eV": 28, "1 eV": 24, "1.25 eV": 27, "1.5 eV": 18, "2 eV": 12, "3 eV": 13, "5 eV": 6.9}, "plasmonic_quality_−ε1/ε2_at_633_nm": 0.28, "colour_CIELAB": {"L*": 79, "a*": 4, "b*": 9, "C*": 10}, "sunlight_absorbed_by_an_opaque_piece_percent": 35, "daylight_through_a_10_nm_film_percent": 33, "width_of_hyperbolic_range_eV": 0.75, "absorption_of_a_small_sphere_in_water_um2_per_um3": {"400 to 700 nm": 20, "700 to 1350 nm": 3.6}, "mean_interband_ε2_from_800_to_2500_nm": 27}, "ground_state": {"method": "r²SCAN", "program": "dft", "energy_above_hull_meV_per_atom": 100, "magnetic_order": "none"}, "notes_on_the_results": {"notes": ["The free electrons' plasma energy is 5.75 eV (7.0 across c and 1.5 along c). The plasmon is given for light polarised across c, where the crystal conducts best. With the transitions between bands, the lowest plasmon lies at 13.54 eV, where that polarisation's ε₁ rises through zero and ε₂, with the free electrons' part, is 0.62.", "Up to 8 eV, the mean ε₂ of the transitions between bands has a local peak of 15 at 3.2 eV. For light polarised across c, the ε₂ of the transitions between bands is already over 1 at 0.3 eV, the lowest energy that is looked at, so no onset is given. A clear window, in which it stays under 1 just above the plasmon, is looked for only where the plasmon lies under 5 eV.", "At 633 nm, by axis, ε is −11 + 8.2i across c and 12 + 19i along c. Depending on the polarisation, it reflects 73% across c and 47% along c, a contrast of 25 points by the unrounded values.", "Between 0.5 and 5 eV, a small sphere of it in water absorbs with its most prominent peak at 2.76 eV, where its cross-section for each volume is 26 μm² per μm³ and ε is −1.4 + 9.9i for the polarisation that absorbs most. By 5 eV that cross-section has risen further, to 77. The sphere's plasmon needs ε₁ near −3.5 and a small ε₂.", "From 0.34 eV to 1.09 eV the crystal is hyperbolic: ε₁ is negative for one polarisation and positive for another, and in both larger in size than ε₂. The loss matters least at 0.55 eV, where ε is −161 + 79i across c and 29 + 18i along c. Its lower end is set by the positive ε₁, and just beyond it ε is 19 + 19i along c. Its upper end is set by the positive ε₁, and just beyond it ε is 29 + 29i along c."]}, "run_times": {"this_property": ["r²SCAN single point with independent-particle optics (8 atoms, 512 k-points, 112 bands, k·p interpolation between the k-points): 91 s on 4 vCPUs (Intel Xeon)."]}}